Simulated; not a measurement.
{"material": "amorphous Fe₄₀B₃₅Co₂₅", "nominal_atomic_percent": {"B": 35.0, "Co": 25.0, "Fe": 40.0}, "how_its_cells_were_made": "The learned potential PET-OMat-S 1.0 cooled 4 melts of about 100 atoms (starting temperature 2400 to 2700 K) at 67 to 73 K/ps, with its pressure corrected to DFT's, to 45% of their starting temperature, and then to 300 K in a few ps. VASP, in r²SCAN at one k-point, with collinear spin from a ferromagnetic start, then relaxed each glass's atoms and volume at 0 K. So fast a quench leaves more disorder than a real glass has, and the composition may really crystallise or unmix.", "cell": "Number 3 of 4. One cell's values scatter about the glass's.", "atoms_in_the_cell": {"B": 35, "Co": 25, "Fe": 40}, "structure": {"method": "A learned potential's quench, relaxed in r²SCAN by VASP.", "cubic_cell_side_angstrom": 9.732, "positions_angstrom": {"B": [[8.01, 4.88, 2.2], [7.74, 8.13, 8.97], [1.19, 1.42, 2.26], [4.7, 5.83, 7.76], [7.33, 7.91, 2.34], [5.92, 1.67, 4.22], [5.34, 3.44, 9.45], [3.6, 7.0, 8.51], [8.41, 9.18, 2.91], [0.89, 5.52, 2.97], [5.17, 1.87, 2.65], [4.51, 8.52, 5.83], [7.33, 4.0, 7.17], [7.82, 1.31, 9.33], [4.01, 0.44, 6.07], [5.23, 6.26, 1.26], [8.64, 6.89, 5.11], [7.44, 6.66, 8.25], [0.65, 3.84, 0.19], [6.78, 6.41, 5.17], [3.26, 8.63, 2.37], [0.32, 9.57, 2.71], [5.01, 9.4, 0.13], [5.13, 1.52, 7.2], [2.54, 1.23, 5.22], [1.22, 7.44, 0.28], [3.08, 8.02, 3.97], [4.44, 4.86, 2.24], [8.81, 3.03, 4.41], [2.02, 5.2, 6.35], [1.77, 4.23, 3.76], [2.94, 0.33, 9.31], [0.26, 8.88, 6.9], [0.4, 5.01, 6.96], [1.31, 0.89, 8.74]], "Co": [[4.8, 7.04, 4.6], [3.33, 6.73, 6.6], [4.51, 1.58, 9.11], [4.37, 2.34, 5.47], [1.43, 9.59, 0.89], [5.89, 7.29, 6.82], [6.28, 1.8, 0.87], [5.35, 3.65, 3.61], [0.75, 1.06, 6.63], [6.06, 0.29, 5.83], [9.52, 2.24, 8.8], [3.63, 6.57, 2.54], [4.17, 3.07, 1.35], [3.29, 8.03, 0.43], [6.66, 2.53, 8.23], [2.04, 3.22, 5.66], [6.6, 0.35, 2.88], [5.61, 4.93, 6.01], [9.23, 9.55, 8.82], [4.11, 5.3, 9.69], [8.09, 8.31, 6.71], [0.19, 4.89, 4.89], [2.89, 1.43, 7.43], [2.1, 0.04, 3.48], [0.65, 1.81, 4.26]], "Fe": [[4.4, 0.05, 3.99], [7.12, 9.26, 0.75], [9.72, 8.74, 4.7], [6.35, 5.01, 8.52], [6.81, 2.78, 5.64], [5.3, 8.21, 2.0], [1.97, 6.46, 4.46], [2.3, 4.66, 1.51], [5.57, 7.4, 9.25], [1.82, 8.47, 8.23], [9.48, 7.09, 8.57], [7.44, 2.73, 2.88], [8.09, 5.71, 6.61], [7.65, 4.67, 4.32], [6.41, 0.03, 8.29], [1.53, 3.46, 7.95], [2.01, 2.28, 0.48], [4.17, 8.99, 7.84], [1.85, 5.76, 8.61], [7.06, 8.25, 4.38], [3.88, 0.63, 1.58], [6.17, 4.4, 1.3], [8.21, 0.97, 7.03], [0.09, 5.66, 1.01], [8.95, 4.69, 8.58], [0.22, 3.48, 2.45], [8.2, 0.96, 4.64], [9.12, 3.15, 6.42], [1.44, 7.49, 2.34], [2.88, 2.48, 3.26], [8.86, 6.64, 3.11], [3.61, 4.75, 4.72], [7.46, 6.42, 0.72], [9.16, 8.18, 1.13], [8.93, 1.14, 1.47], [8.19, 3.46, 0.62], [4.06, 3.69, 7.62], [2.31, 8.91, 5.8], [6.28, 6.09, 3.05], [0.67, 6.95, 6.34]]}}, "density": {"method": "The volume that VASP's r²SCAN gave after the learned potential's quench.", "known_error": "Against 31 measured amorphous metals it was 3% high on average, and its root-mean-square error in a change was 9%.", "g_per_cm3": 7.36}}